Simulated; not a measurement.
{"formula": "TmWO4Cl", "space_group": "P-1", "property": "surface energy and band edges", "of": {"face": "(1 1 0)", "termination": "O, with Cl at 0.36 Å and W at 1.77 Å beneath it as cut"}, "method": {"name": "r²SCAN on a slab, with HSE06 for the band edges that are marked so", "program": "our DFT code", "known_error": "In our tests on ten faces, ionisation energies were on average 0.4 eV off in HSE06 and 0.8 in r²SCAN, and up to 1.1 and 1.7 too low (MgO), and seven faces' affinities 0.3 and 0.4 eV off on average, and up to 0.9 and 1.2; the surface energy is untested."}, "notes": ["The band edges are the crystal's own, and leave out the face's states in the gap.", "The cut isn't flat, but goes round some atoms.", "The cut breaks 4.1 Tm–Cl (2.71 Å) and 4.1 Tm–O (2.25 Å) bonds per nm², for the two new faces together.", "The band edges leave out the 4f levels of Tm, which may really lie in the gap and set the ionisation energy or the affinity.", "The slab is bare and stoichiometric. A learned potential (PET-OMat) chose its cut and starting positions, from which r²SCAN relaxed it, with its middle held. A reconstruction may have been missed.", "The values leave out spin–orbit coupling.", "The remaining notes are on the crystal's structure and ground state.", "Tm is calculated as trivalent, with its 4f electrons held in the core, so their moment and levels are left out. Its PAW file is pslibrary's, regenerated with an added f projector that was set by agreement with VASP.", "Tm's empty 4f level may really lie below the conduction band, and narrow the gap.", "The gap in r²SCAN is usually too narrow, unless a real 4f level lies inside it.", "The ground state's values with spin–orbit coupling are our DFT code's without it, plus the changes that VASP finds in r²SCAN, since our DFT code can't add it with our PAW files that hold 4f electrons in the core."], "caution": "Some of these results are doubtful; see the notes after them.", "structure": {"cell": {"a": 5.904, "b": 6.513, "c": 6.859, "alpha": 73.71, "beta": 76.99, "gamma": 70.55}, "sites": [["Tm", "2i", 0.2419, 0.2024, 0.3687], ["W", "2i", 0.3817, 0.3553, 0.7646], ["O", "2i", 0.092, 0.5194, 0.6991], ["O", "2i", 0.3581, 0.2526, 0.0321], ["O", "2i", 0.4195, 0.4752, 0.3108], ["O", "2i", 0.4759, 0.1288, 0.631], ["Cl", "2i", -0.0005, 0.031, 0.7303]], "relaxed_in": "r²SCAN", "starting_structure": "a calculated one from the Materials Project", "slab": {"atoms": 70, "thickness_A": 24.0, "surface_cell": {"a": 6.86, "b": 7.19, "gamma": 94.0}}}, "values": {"surface_energy_J_per_m2": null, "ionisation_energy_eV": 8.58, "electron_affinity_eV": 4.74, "ionisation_energy_hse06_eV": 9.17, "electron_affinity_hse06_eV": 4.44, "gap_at_face_eV": 3.69, "filled_surface_states_above_valence_top_eV": 0.14, "tensile_surface_stress_averaged_over_directions_N_per_m": 3.1, "outer_atoms_move_out_from_slab_middle_A": {"O": -0.02}}, "ground_state": {"method": "r²SCAN", "program": "our DFT code", "energy_above_hull_meV_per_atom": 0, "magnetic_order_without_4f_moments": "none"}, "notes_on_the_results": {"notes": ["Relaxed in a learned potential, the crystal would itself distort in this face's cell. That may have lowered the surface energy by up to 0.30 J/m², so it isn't given as a value. The slab's free planes may have distorted too, so its other values are less sure.", "Relaxing moves Cl atoms by up to 1.4 Å, so the values are of a face that has rearranged, and may no longer end as it was cut."]}, "run_times": {"this_property": ["The learned potential PET-OMat, first guess at the structure, which DFT may not use (14 atoms): 14 s on 4 vCPUs (Intel Xeon).", "The learned potential PET-OMat, screening and relaxations of candidate slabs, 3 runs (at most 128 atoms): from 1.9 min (1 face) to 5.4 min (14 faces) on 16 vCPUs, summing to 9.4 min.", "Our DFT code, r²SCAN relaxation in a fixed cell, 6 runs (9 k-points, cell with vacuum): from 19 s (28 atoms, 8 steps) to 51 s (70 atoms, 8 steps) on 16 vCPUs, summing to 3.9 min.", "Our DFT code, r²SCAN single point, 6 runs (cell with vacuum): from 16 s (42 atoms, 9 k-points) to 27 s (70 atoms, 9 k-points) on 16 vCPUs (AMD EPYC), summing to 2.0 min.", "Our DFT code, r²SCAN single point, 6 runs: from 8 s (14 atoms, 45 k-points) to 29 s (42 atoms, 4 k-points, cell with vacuum) on 4 vCPUs (AMD EPYC), summing to 1.8 min.", "Our DFT code, r²SCAN single point with band energies, 3 runs (cell with vacuum): from 37 s (42 atoms, 12 k-points, bands at 29 k-points) to 52 s (70 atoms, 9 k-points, bands at 20 k-points) on 16 vCPUs (AMD EPYC), summing to 2.2 min.", "Our DFT code, r²SCAN single point with band energies, 2 runs (14 atoms, bands at 1 k-point): 6 s (24 k-points) and 7 s (36 k-points) on 4 vCPUs (AMD EPYC).", "Our DFT code, HSE06 single point with band energies (14 atoms, 24 k-points, bands at 6 k-points): 1.7 min on 16 vCPUs (AMD EPYC).", "Our DFT code, HSE06 single point, 3 runs (cell with vacuum): from 4.7 min (28 atoms, 6 k-points) to 10 min (42 atoms, 4 k-points) on 16 vCPUs (AMD EPYC), summing to 23 min.", "Together these used 12 vCPU-hours.", "These runs were for 3 cuts of its faces together."]}}